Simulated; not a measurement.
{"formula": "Ti8O15", "space_group": "P1", "property": "electric field gradients and quadrupole couplings", "method": {"name": "r²SCAN+U (U = 1.4 eV on Ti)", "program": "dft", "known_error": "In our tests on 74 crystals, none a known magnet or with a U, 83 quadrupole couplings lay typically 10% from the measured ones, but small ones can be far off, and in four salts with nearly degenerate d orbitals Fe's Mössbauer splittings were mostly 1.6 to 3 times too large."}, "notes": ["The gradients are for atoms at rest. Vzz is the tensor's principal value of largest size. A coupling is the size of eQVzz/h, for the isotope's tabulated quadrupole moment Q (Stone, IAEA, INDC(NDS)-0833, 2021). A site's number counts its element's sites in the structure's order.", "The gradients are those of the magnetic state, whose order, uneven filling of the orbitals or slight distortion can give a site a gradient or an asymmetry that the structure's symmetry forbids. Where it makes a site's atoms differ, the largest is given. An NQR line leaves out the hyperfine field of that order, which would split it.", "The remaining notes are on the crystal's structure and ground state.", "r²SCAN+U can choose the wrong magnetic order, or give one to a crystal that really has none.", "A U can give moments to a compound with one d electron that really has none, as it does the metal SrVO₃, and VO₂, whose ions really pair.", "With a U, an order of the d orbitals can distort a crystal far more than it really does."], "caution": "Some of these results are doubtful; see the notes after them.", "values": {"sites": {"Ti1": {"Vzz_1e21_V_per_m2": 4.14, "asymmetry": 0.71, "Vzz_axis": "at 24° to its shortest bond (to O)", "isotope": "49Ti", "quadrupole_coupling_size_MHz": 24.7, "highest_NQR_line_MHz": 5.02}, "Ti2": {"Vzz_1e21_V_per_m2": 2.1, "asymmetry": 0.95, "Vzz_axis": "at 75° to its shortest bond (to O)", "isotope": "49Ti", "quadrupole_coupling_size_MHz": 12.5, "highest_NQR_line_MHz": 2.42}, "Ti3": {"Vzz_1e21_V_per_m2": 1.58, "asymmetry": 0.11, "Vzz_axis": "towards a neighbouring O", "isotope": "49Ti", "quadrupole_coupling_size_MHz": 9.43, "highest_NQR_line_MHz": 2.02}, "Ti4": {"Vzz_1e21_V_per_m2": -2.7, "asymmetry": 0.35, "Vzz_axis": "at 39° to its shortest bond (to O)", "isotope": "49Ti", "quadrupole_coupling_size_MHz": 16.1, "highest_NQR_line_MHz": 3.42}, "Ti5": {"Vzz_1e21_V_per_m2": 4.79, "asymmetry": 0.57, "Vzz_axis": "at 14° to its shortest bond (to O)", "isotope": "49Ti", "quadrupole_coupling_size_MHz": 28.6, "highest_NQR_line_MHz": 5.93}, "Ti6": {"Vzz_1e21_V_per_m2": -2.5, "asymmetry": 0.98, "isotope": "49Ti", "quadrupole_coupling_size_MHz": 14.9, "highest_NQR_line_MHz": 2.87}, "Ti7": {"Vzz_1e21_V_per_m2": -2.78, "asymmetry": 0.95, "Vzz_axis": "at 88° to its shortest bond (to O)", "isotope": "49Ti", "quadrupole_coupling_size_MHz": 16.6, "highest_NQR_line_MHz": 3.21}, "Ti8": {"Vzz_1e21_V_per_m2": -0.94, "asymmetry": 0.59, "Vzz_axis": "at 80° to its shortest bond (to O)", "isotope": "49Ti", "quadrupole_coupling_size_MHz": 5.63, "highest_NQR_line_MHz": 1.16}, "Ti9": {"Vzz_1e21_V_per_m2": 1.58, "asymmetry": 0.64, "Vzz_axis": "at 59° to its shortest bond (to O)", "isotope": "49Ti", "quadrupole_coupling_size_MHz": 9.44, "highest_NQR_line_MHz": 1.93}, "Ti10": {"Vzz_1e21_V_per_m2": 3.23, "asymmetry": 0.63, "Vzz_axis": "at 14° to its shortest bond (to O)", "isotope": "49Ti", "quadrupole_coupling_size_MHz": 19.3, "highest_NQR_line_MHz": 3.96}, "Ti11": {"Vzz_1e21_V_per_m2": -1.36, "asymmetry": 0.23, "Vzz_axis": "at 19° to its shortest bond (to O)", "isotope": "49Ti", "quadrupole_coupling_size_MHz": 8.11, "highest_NQR_line_MHz": 1.73}, "Ti12": {"Vzz_1e21_V_per_m2": 2.53, "asymmetry": 0.49, "Vzz_axis": "towards a neighbouring O", "isotope": "49Ti", "quadrupole_coupling_size_MHz": 15.1, "highest_NQR_line_MHz": 3.16}, "Ti13": {"Vzz_1e21_V_per_m2": -3.5, "asymmetry": 0.87, "Vzz_axis": "at 33° to its shortest bond (to O)", "isotope": "49Ti", "quadrupole_coupling_size_MHz": 20.9, "highest_NQR_line_MHz": 4.12}, "Ti14": {"Vzz_1e21_V_per_m2": 4.48, "asymmetry": 0.15, "Vzz_axis": "towards a neighbouring O", "isotope": "49Ti", "quadrupole_coupling_size_MHz": 26.7, "highest_NQR_line_MHz": 5.72}, "Ti15": {"Vzz_1e21_V_per_m2": 3.16, "asymmetry": 0.51, "Vzz_axis": "at 38° to its shortest bond (to O)", "isotope": "49Ti", "quadrupole_coupling_size_MHz": 18.9, "highest_NQR_line_MHz": 3.93}, "Ti16": {"Vzz_1e21_V_per_m2": 6.06, "asymmetry": 0.36, "Vzz_axis": "towards a neighbouring O", "isotope": "49Ti", "quadrupole_coupling_size_MHz": 36.2, "highest_NQR_line_MHz": 7.65}, "O1": {"Vzz_1e21_V_per_m2": -3.32, "asymmetry": 0.32, "isotope": "17O", "quadrupole_coupling_size_MHz": 2.06, "highest_NQR_line_MHz": 0.605}, "O2": {"Vzz_1e21_V_per_m2": -1.98, "asymmetry": 0.96, "isotope": "17O", "quadrupole_coupling_size_MHz": 1.23, "highest_NQR_line_MHz": 0.327}, "O3": {"Vzz_1e21_V_per_m2": -2.79, "asymmetry": 0.74, "isotope": "17O", "quadrupole_coupling_size_MHz": 1.73, "highest_NQR_line_MHz": 0.478}, "O4": {"Vzz_1e21_V_per_m2": -2.9, "asymmetry": 0.88, "isotope": "17O", "quadrupole_coupling_size_MHz": 1.79, "highest_NQR_line_MHz": 0.484}, "O5": {"Vzz_1e21_V_per_m2": -2.87, "asymmetry": 0.48, "isotope": "17O", "quadrupole_coupling_size_MHz": 1.78, "highest_NQR_line_MHz": 0.512}, "O6": {"Vzz_1e21_V_per_m2": -2.69, "asymmetry": 0.79, "isotope": "17O", "quadrupole_coupling_size_MHz": 1.67, "highest_NQR_line_MHz": 0.456}, "O7": {"Vzz_1e21_V_per_m2": -2.31, "asymmetry": 0.74, "isotope": "17O", "quadrupole_coupling_size_MHz": 1.43, "highest_NQR_line_MHz": 0.395}, "O8": {"Vzz_1e21_V_per_m2": -2.81, "asymmetry": 0.82, "isotope": "17O", "quadrupole_coupling_size_MHz": 1.74, "highest_NQR_line_MHz": 0.474}, "O9": {"Vzz_1e21_V_per_m2": -2.15, "asymmetry": 0.35, "isotope": "17O", "quadrupole_coupling_size_MHz": 1.33, "highest_NQR_line_MHz": 0.391}, "O10": {"Vzz_1e21_V_per_m2": -2.76, "asymmetry": 0.9, "isotope": "17O", "quadrupole_coupling_size_MHz": 1.71, "highest_NQR_line_MHz": 0.46}, "O11": {"Vzz_1e21_V_per_m2": -3.22, "asymmetry": 0.25, "isotope": "17O", "quadrupole_coupling_size_MHz": 1.99, "highest_NQR_line_MHz": 0.591}, "O12": {"Vzz_1e21_V_per_m2": -2.62, "asymmetry": 0.07, "isotope": "17O", "quadrupole_coupling_size_MHz": 1.62, "highest_NQR_line_MHz": 0.487}, "O13": {"Vzz_1e21_V_per_m2": -3.17, "asymmetry": 0.97, "isotope": "17O", "quadrupole_coupling_size_MHz": 1.96, "highest_NQR_line_MHz": 0.521}, "O14": {"Vzz_1e21_V_per_m2": -2.63, "asymmetry": 0.43, "isotope": "17O", "quadrupole_coupling_size_MHz": 1.63, "highest_NQR_line_MHz": 0.472}, "O15": {"Vzz_1e21_V_per_m2": -3.05, "asymmetry": 0.67, "isotope": "17O", "quadrupole_coupling_size_MHz": 1.89, "highest_NQR_line_MHz": 0.527}, "O16": {"Vzz_1e21_V_per_m2": -2.13, "asymmetry": 0.86, "isotope": "17O", "quadrupole_coupling_size_MHz": 1.32, "highest_NQR_line_MHz": 0.358}, "O17": {"Vzz_1e21_V_per_m2": -2.53, "asymmetry": 0.49, "isotope": "17O", "quadrupole_coupling_size_MHz": 1.57, "highest_NQR_line_MHz": 0.451}, "O18": {"Vzz_1e21_V_per_m2": -2.94, "asymmetry": 0.56, "isotope": "17O", "quadrupole_coupling_size_MHz": 1.82, "highest_NQR_line_MHz": 0.518}, "O19": {"Vzz_1e21_V_per_m2": -2.69, "asymmetry": 0.87, "isotope": "17O", "quadrupole_coupling_size_MHz": 1.67, "highest_NQR_line_MHz": 0.45}, "O20": {"Vzz_1e21_V_per_m2": 2.75, "asymmetry": 0.77, "isotope": "17O", "quadrupole_coupling_size_MHz": 1.7, "highest_NQR_line_MHz": 0.468}, "O21": {"Vzz_1e21_V_per_m2": -2.9, "asymmetry": 0.73, "isotope": "17O", "quadrupole_coupling_size_MHz": 1.79, "highest_NQR_line_MHz": 0.496}, "O22": {"Vzz_1e21_V_per_m2": -2.82, "asymmetry": 0.16, "isotope": "17O", "quadrupole_coupling_size_MHz": 1.75, "highest_NQR_line_MHz": 0.521}, "O23": {"Vzz_1e21_V_per_m2": -2.82, "asymmetry": 0.89, "isotope": "17O", "quadrupole_coupling_size_MHz": 1.75, "highest_NQR_line_MHz": 0.47}, "O24": {"Vzz_1e21_V_per_m2": -3.46, "asymmetry": 0.34, "isotope": "17O", "quadrupole_coupling_size_MHz": 2.14, "highest_NQR_line_MHz": 0.629}, "O25": {"Vzz_1e21_V_per_m2": 2.78, "asymmetry": 0.87, "isotope": "17O", "quadrupole_coupling_size_MHz": 1.72, "highest_NQR_line_MHz": 0.465}, "O26": {"Vzz_1e21_V_per_m2": -2.66, "asymmetry": 0.49, "isotope": "17O", "quadrupole_coupling_size_MHz": 1.64, "highest_NQR_line_MHz": 0.473}, "O27": {"Vzz_1e21_V_per_m2": -3.0, "asymmetry": 0.69, "isotope": "17O", "quadrupole_coupling_size_MHz": 1.86, "highest_NQR_line_MHz": 0.517}, "O28": {"Vzz_1e21_V_per_m2": -3.19, "asymmetry": 0.19, "isotope": "17O", "quadrupole_coupling_size_MHz": 1.97, "highest_NQR_line_MHz": 0.588}, "O29": {"Vzz_1e21_V_per_m2": 2.74, "asymmetry": 0.94, "isotope": "17O", "quadrupole_coupling_size_MHz": 1.69, "highest_NQR_line_MHz": 0.453}, "O30": {"Vzz_1e21_V_per_m2": 3.07, "asymmetry": 0.91, "isotope": "17O", "quadrupole_coupling_size_MHz": 1.9, "highest_NQR_line_MHz": 0.511}}}, "structure": {"cell": {"a": 5.552, "b": 7.137, "c": 13.462, "alpha": 100.9, "beta": 96.44, "gamma": 108.39}, "sites": [["Ti", "1a", 0, 0, 0], ["Ti", "1a", 0.0015, 0.4931, 0.9955], ["Ti", "1a", 0.0241, 0.128, 0.6143], ["Ti", "1a", 0.0391, 0.632, 0.6126], ["Ti", "1a", 0.087, 0.2581, 0.2276], ["Ti", "1a", 0.0903, 0.7544, 0.2246], ["Ti", "1a", 0.3439, 0.2128, 0.8686], ["Ti", "1a", 0.3518, 0.7226, 0.8676], ["Ti", "1a", 0.3688, 0.3347, 0.4853], ["Ti", "1a", 0.3853, 0.846, 0.4844], ["Ti", "1a", 0.6289, 0.3081, 0.1317], ["Ti", "1a", 0.6385, 0.8076, 0.1267], ["Ti", "1a", 0.6861, 0.4284, 0.7415], ["Ti", "1a", 0.6932, 0.9263, 0.743], ["Ti", "1a", 0.7183, 0.5571, 0.3597], ["Ti", "1a", 0.7216, 0.0554, 0.3549], ["O", "1a", 0.012, 0.1737, 0.4696], ["O", "1a", 0.0504, 0.4799, 0.1498], ["O", "1a", 0.0674, 0.1035, 0.7526], ["O", "1a", 0.078, 0.7028, 0.3551], ["O", "1a", 0.1013, 0.2699, 0.9566], ["O", "1a", 0.1277, 0.8872, 0.5681], ["O", "1a", 0.2629, 0.9638, 0.9147], ["O", "1a", 0.2751, 0.5843, 0.5241], ["O", "1a", 0.2915, 0.1724, 0.1242], ["O", "1a", 0.3176, 0.7456, 0.7308], ["O", "1a", 0.355, 0.3794, 0.3419], ["O", "1a", 0.371, 0.6821, 0.0173], ["O", "1a", 0.3942, 0.308, 0.6234], ["O", "1a", 0.4351, 0.8842, 0.2261], ["O", "1a", 0.4497, 0.4758, 0.8315], ["O", "1a", 0.4509, 0.093, 0.4377], ["O", "1a", 0.596, 0.1724, 0.7863], ["O", "1a", 0.6177, 0.7848, 0.3957], ["O", "1a", 0.6445, 0.35, 0.9974], ["O", "1a", 0.6639, 0.5845, 0.2007], ["O", "1a", 0.6695, 0.9621, 0.5964], ["O", "1a", 0.7087, 0.8839, 0.8898], ["O", "1a", 0.7396, 0.5051, 0.4898], ["O", "1a", 0.7675, 0.2995, 0.2804], ["O", "1a", 0.77, 0.0803, 0.1007], ["O", "1a", 0.7911, 0.6814, 0.6998], ["O", "1a", 0.9286, 0.3742, 0.6543], ["O", "1a", 0.9406, 0.7604, 0.0723], ["O", "1a", 0.9495, 0.9718, 0.255], ["O", "1a", 0.9831, 0.5527, 0.8659]], "relaxed_in": "r²SCAN+U (U = 1.4 eV on Ti)", "starting_structure": "a measured one from the Crystallography Open Database"}, "ground_state": {"method": "r²SCAN+U", "program": "dft", "energy_above_hull_meV_per_atom": 4, "magnetic_order": "ferrimagnetic", "kind_of_order_is_decided_in_this_method": false}, "notes_on_the_results": {"notes": ["Where the asymmetry is near 1, Vzz's sign and axis say little.", "The remaining notes are on the crystal's structure and ground state.", "The crystal's relaxation began in space group P-1 with 46 atoms in the primitive cell, and didn't keep that symmetry.", "The magnetic order is undecided, since the runs disagree on how the lowest states rank.", "Against the structure on which the magnetic orders were first compared, the lowest one's relaxation shifts atoms by up to 0.06 Å.", "The electrons with a U may settle in several states, and this is the lowest that a search found in this cell."]}, "run_times": {"this_property": ["r²SCAN+U single point with electric field gradients (46 atoms, 224 k-points, spin-polarised): 35 min on 16 vCPUs (AMD EPYC)."]}}